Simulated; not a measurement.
{"formula": "LaCrF7", "space_group": "P2_1/c", "property": "magnetic ground state among collinear orders", "method": {"name": "r²SCAN+U (U = 1 eV on Cr)", "program": "dft", "known_error": "On oxides and halides with a U in our tests, it told rightly whether a magnet has a net moment or is an antiferromagnet in 158 of 184, missed measured ordered moments by 0.3 μB on average, and gave an order to 10 of 11 that really have none. Its competing phases and elements may have used any of our builds. Put on one zero, their energies agreed within 0.13 meV per atom in nine of ten, but about one magnetic run in fifty ended in another state."}, "notes": ["The moments are spins alone, and a site's is that within a sphere whose radius is about 0.4 of its atom's shortest bond.", "A label such as F4 counts that element's sites, in the structure's order.", "In our tests on five chlorides and bromides, the gap in r²SCAN with a U was up to 1.5 eV too narrow. We have tested no fluoride, whose gap may be several eV too narrow."], "caution": "Some of these results are doubtful; see the notes after them.", "structure": {"cell": {"a": 9.136, "b": 5.559, "c": 12.091, "beta": 118.16}, "sites": [["La", "4e", 0.1922, 0.2323, 0.2636], ["Cr", "4e", 0.2761, 0.7445, 0.0423], ["F", "4e", 0.034, 0.6165, 0.7227], ["F", "4e", 0.0527, 0.7363, 0.9545], ["F", "4e", 0.2638, 0.5627, 0.1627], ["F", "4e", 0.2683, 0.0208, 0.1263], ["F", "4e", 0.2882, 0.574, 0.4234], ["F", "4e", 0.2879, 0.0345, 0.4608], ["F", "4e", 0.4998, 0.7438, 0.1338]], "relaxed_in": "r²SCAN+U (U = 1 eV on Cr)", "starting_structure": "a guess, made by putting other elements into another crystal's structure, and relaxing or resizing it with learned potentials"}, "values": {"magnetic_order": "ferromagnetic", "kind_of_order_is_decided_in_this_method": false, "net_moment_μB_per_formula_unit": 2.0, "magnetisation_T": 0.17, "site_moments_μB": {"Cr": 1.62, "F4": 0.03, "F6": 0.03}}, "ground_state": {"method": "r²SCAN+U", "program": "dft", "energy_above_hull_meV_per_atom": 0}, "notes_on_the_results": {"notes": ["The lowest orders that were compared lie within 1 meV per magnetic atom of each other, so in this method the crystal would order only below about 10 K, if at all, unless other pairs of spins couple more strongly.", "The magnetic order is undecided, since the lowest states are too close to rank with confidence. One of them has opposed spins and no net moment, and the values are for another.", "This is the lowest state found from 14 collinear starts. With the full k-points, and relaxed only where that promised a gain, the best other state, in which the share of Cr–Cr pairs that are opposed is all at 5.39 Å, all at 5.45 Å and none at 5.50 Å, lies within 0.1 meV per Cr of it. An order that turns over less often, as with two layers up and two down, or unevenly, as with one spin in four, lies closer to parallel spins, at 0.0 meV per Cr with the full k-points, but isn't counted as the best other state. The gap depends on the order: in r²SCAN+U and on the same k-points, another state, with opposed spins and no net moment, has a gap that is 0.09 eV wider.", "The electrons with a U may settle in several states, and this is the lowest that a search found in this cell."]}}